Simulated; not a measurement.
{"formula": "Ca2Zn2Sn", "space_group": "Immm", "property": "electric field gradients and quadrupole couplings", "method": {"name": "r²SCAN", "program": "dft", "known_error": "In our tests on 74 crystals, 83 quadrupole couplings of various elements lay typically 10% from the measured ones, and within 25% four times in five, though small ones can be far off."}, "notes": ["The gradients are for atoms at rest. Vzz is the tensor's principal value of largest size. A coupling is the size of eQVzz/h, for the isotope's tabulated quadrupole moment Q (Stone, IAEA, INDC(NDS)-0833, 2021).", "Spin–orbit coupling is left out, which can move the gradients at and beside Sn. In our tests it moved some heavy elements' by next to nothing, and Bi's in Bi₂Se₃ by over half."], "caution": "Some of these results are doubtful; see the notes after them.", "structure": {"cell": {"a": 4.412, "b": 5.78, "c": 9.425}, "sites": [["Ca", "4i", 0, 0, 0.2911], ["Zn", "4g", 0, 0.291, 0], ["Sn", "2b", 0, 0.5, 0.5]], "relaxed_in": "r²SCAN", "starting_structure": "a calculated one from the Alexandria database"}, "values": {"sites": {"Ca": {"Vzz_1e21_V_per_m2": 1.37, "asymmetry": 0.58, "isotope": "43Ca", "quadrupole_coupling_size_MHz": 1.35, "highest_NQR_line_MHz": 0.278}, "Zn": {"Vzz_1e21_V_per_m2": 1.18, "asymmetry": 0.53, "Vzz_axis": "along a", "isotope": "67Zn", "quadrupole_coupling_size_MHz": 3.49, "highest_NQR_line_MHz": 0.998}, "Sn": {"Vzz_1e21_V_per_m2": -2.59, "asymmetry": 0.11}}}, "ground_state": {"method": "r²SCAN", "program": "dft", "energy_above_hull_meV_per_atom": 90, "magnetic_order": "none"}, "notes_on_the_results": {"notes": ["At Zn, a coarser mesh of k-points changes the gradient by 13%.", "At Ca and Sn, a coarser mesh of k-points may change the gradient by up to a quarter, or by 0.04 × 10²¹ V/m² where it is small.", "The remaining notes are on the crystal's structure and ground state.", "Another structure of this formula, one from Alexandria in space group Cmmm, lies 25 meV per atom below the crystal."]}, "run_times": {"this_property": ["r²SCAN single point with electric field gradients (5 atoms, 3,645 k-points): 14 s on 16 vCPUs (Intel Xeon).", "r²SCAN single point with electric field gradients (5 atoms, 1,944 k-points): 25 s on 4 vCPUs (Intel Xeon).", "Together these used 5.4 vCPU-minutes."]}}